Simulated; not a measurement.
{"formula": "Y6SbP3S2", "space_group": "C2/m", "property": "electric field gradients and quadrupole couplings", "method": {"name": "r²SCAN", "program": "dft", "known_error": "In our tests on 74 crystals, 83 quadrupole couplings of various elements lay typically 10% from the measured ones, and within 25% four times in five, though small ones can be far off."}, "notes": ["The gradients are for atoms at rest. Vzz is the tensor's principal value of largest size. A coupling is the size of eQVzz/h, for the isotope's tabulated quadrupole moment Q (Stone, IAEA, INDC(NDS)-0833, 2021). A site's number counts its element's sites in the structure's order.", "Spin–orbit coupling is left out, which can move the gradients at and beside Sb. In our tests it moved some heavy elements' by next to nothing, and Bi's in Bi₂Se₃ by over half."], "caution": "Some of these results are doubtful; see the notes after them.", "values": {"sites": {"Y1": {"Vzz_1e21_V_per_m2": 0.61, "asymmetry": 0.55}, "Y2": {"Vzz_1e21_V_per_m2": -5.55, "asymmetry": 0.03}, "Y3": {"Vzz_1e21_V_per_m2": 5.56, "asymmetry": 0.04}, "Sb": {"Vzz_1e21_V_per_m2": 1.87, "asymmetry": 0.39, "Vzz_axis": "at 76° to its shortest bond (to Y)", "isotope": "121Sb", "quadrupole_coupling_size_MHz": 24.5, "highest_NQR_line_MHz": 7.14}, "P1": {"Vzz_1e21_V_per_m2": 1.05, "asymmetry": 0.57}, "P2": {"Vzz_1e21_V_per_m2": 0.51, "asymmetry": 0.94}, "S": {"Vzz_1e21_V_per_m2": -0.65, "asymmetry": 0.41, "isotope": "33S", "quadrupole_coupling_size_MHz": 1.09, "highest_NQR_line_MHz": 0.558}}}, "structure": {"cell": {"a": 17.678, "b": 4.039, "c": 8.136, "beta": 103.7}, "sites": [["Y", "4i", 0.1652, 0, 0.5888], ["Y", "4i", 0.1734, 0, 0.0803], ["Y", "4i", 0.4989, 0, 0.267], ["Sb", "2a", 0, 0, 0], ["P", "2c", 0, 0, 0.5], ["P", "4i", 0.3336, 0, 0.1695], ["S", "4i", 0.3304, 0, 0.6621]], "relaxed_in": "r²SCAN", "starting_structure": "a calculated one from the Alexandria database"}, "ground_state": {"method": "r²SCAN", "program": "dft", "energy_above_hull_meV_per_atom": 42, "magnetic_order": "none"}, "notes_on_the_results": {"notes": ["At Sb, a coarser mesh of k-points changes the gradient by 7%.", "By Löwdin's projections, Sb's p orbital along the axis of Vzz holds 1.34 electrons, and the two across it 1.32 each on average. These counts move charge from anions to cations, so they compare only between sites with like neighbours, and to about 0.03 electron. In our tests an imbalance of under 0.2 electron followed the gradient poorly.", "At Y1, Y2, Y3, P1, P2 and S, a coarser mesh of k-points may change the gradient by up to a quarter, or by 0.04 × 10²¹ V/m² where it is small.", "Where the asymmetry is near 1, Vzz's sign and axis say little."]}, "run_times": {"this_property": ["r²SCAN single point with electric field gradients, 2 runs (12 atoms): 9 s (288 k-points) and 28 s (756 k-points) on 16 vCPUs (Intel Xeon).", "r²SCAN single point (12 atoms, 288 k-points): 18 s on 16 vCPUs (Intel Xeon).", "Together these used 15 vCPU-minutes."]}}